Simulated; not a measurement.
{"formula": "SbP3O9", "space_group": "Cc", "property": "electronic permittivity and Born charges", "method": {"name": "HSE06 perturbation theory, with the ions held, on the structure from r²SCAN", "program": "dft", "known_error": "In our tests of HSE06 on 19 crystals without moments, the electronic permittivity was typically 2% from the measured one, and at worst 35% too low."}, "notes": ["The indices and the reflectance, at normal incidence, hold well below the gap and above the vibrations, and the polarisability is by Clausius and Mossotti's relation. A single permittivity is a mean over directions, and the single index and the reflectance follow from the mean electronic permittivity. The principal indices are listed lowest first, and the birefringence is their spread.", "Tensors have x along a and y in the plane of a and b, and a Born tensor is that of the atom at its site's listed position, with a row for each direction of the field. An element's sites are numbered in the structure's order.", "The structure's stability wasn't tested in HSE06.", "The values leave out spin–orbit coupling.", "The remaining notes are on the crystal's structure and ground state.", "The gap in r²SCAN is typically 20 to 30% too narrow, by our tests."], "caution": "The crystal's structure or ground state is in some doubt; see the notes after the results.", "values": {"electronic_permittivity": 2.65, "refractive_index": 1.63, "principal_refractive_indices": [1.601, 1.62, 1.66], "birefringence": 0.059, "reflectance_below_the_gap": 0.057, "electronic_polarisability_Å3_per_formula_unit": 16.4, "electronic_permittivity_tensor": [[2.76, 0, 0], [0, 2.56, 0], [0, 0, 2.62]], "born_charges_e": [{"site": "Sb", "mean": 4.54, "tensor": [[4.99, 0.28, -0.22], [-0.09, 3.89, 0.6], [0.22, 0.51, 4.75]]}, {"site": "P1", "mean": 3.68, "tensor": [[4.14, -0.34, 0.55], [-0.13, 3.55, -0.46], [-0.94, 0.03, 3.34]]}, {"site": "P2", "mean": 4.1, "tensor": [[4.26, 0.1, -0.27], [-0.22, 4.48, -0.42], [0.66, 0.05, 3.57]]}, {"site": "P3", "mean": 4.08, "tensor": [[4.18, -0.27, 0.18], [-0.04, 3.82, -0.63], [-0.47, 0.61, 4.25]]}, {"site": "O1", "mean": -1.83, "tensor": [[-3.22, 0.68, 0.61], [0.71, -1.07, -0.08], [0.76, -0.08, -1.21]]}, {"site": "O2", "mean": -1.43, "tensor": [[-1.15, -0.15, -0.03], [-0.14, -1.58, 0.51], [0.22, 0.65, -1.56]]}, {"site": "O3", "mean": -1.96, "tensor": [[-1.97, -0.88, -0.95], [-0.92, -1.94, -1.0], [-1.25, -1.05, -1.96]]}, {"site": "O4", "mean": -1.83, "tensor": [[-2.07, -1.0, 0.54], [-0.92, -2.0, 0.65], [0.68, 0.59, -1.41]]}, {"site": "O5", "mean": -1.98, "tensor": [[-1.97, 1.29, 0.26], [1.33, -2.81, -0.24], [0.28, -0.44, -1.16]]}, {"site": "O6", "mean": -1.83, "tensor": [[-1.33, 0.47, -0.55], [0.47, -1.49, 0.88], [-0.28, 0.78, -2.67]]}, {"site": "O7", "mean": -1.8, "tensor": [[-1.73, -0.87, -0.84], [-0.86, -1.94, -0.83], [-0.86, -0.78, -1.74]]}, {"site": "O8", "mean": -1.89, "tensor": [[-1.1, -0.23, -0.16], [-0.09, -1.75, -1.35], [0.05, -1.12, -2.83]]}, {"site": "O9", "mean": -1.86, "tensor": [[-3.05, -0.78, 0.89], [-0.69, -1.15, 0.34], [0.94, 0.28, -1.38]]}]}, "structure": {"cell": {"a": 13.938, "b": 6.595, "c": 10.267, "beta": 124.76}, "sites": [["Sb", "4a", 0, 0.2667, 0], ["P", "4a", 0.17, 0.1424, 0.8796], ["P", "4a", 0.2449, 0.4263, 0.736], ["P", "4a", 0.3437, 0.0611, 0.6758], ["O", "4a", 0.0614, 0.2432, 0.8481], ["O", "4a", 0.1601, 0.0357, 0.2872], ["O", "4a", 0.1215, 0.5066, 0.1158], ["O", "4a", 0.2504, 0.3171, 0.8776], ["O", "4a", 0.2647, 0.2514, 0.6465], ["O", "4a", 0.248, 0.1035, 0.0682], ["O", "4a", 0.3408, 0.5755, 0.8029], ["O", "4a", 0.402, 0.0038, 0.3461], ["O", "4a", 0.42, 0.1045, 0.6219]], "relaxed_in": "r²SCAN", "starting_structure": "a calculated one from the Alexandria database"}, "ground_state": {"method": "r²SCAN", "program": "dft", "energy_above_hull_meV_per_atom": 0, "magnetic_order": "none"}, "notes_on_the_results": {"notes": ["The remaining notes are on the crystal's structure and ground state.", "The crystal's relaxation moved far from the starting structure."]}, "run_times": {"this_property": ["HSE06 single point (26 atoms, 12 k-points): 34 s on 16 vCPUs (Intel Xeon).", "HSE06 DFPT permittivity and Born charges with their ground state (26 atoms, 12 k-points, further k-points of its own for the field's response): 2.6 min on 16 vCPUs (Intel Xeon).", "Together these used 51 vCPU-minutes."]}}